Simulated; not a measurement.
{"formula": "Bi2O2(AsO4)", "space_group": "P2_1/c", "property": "Bader charges", "method": {"name": "r²SCAN, with Bader's analysis of the density", "program": "our DFT code", "known_error": "In our tests on over 100 crystals, our DFT code's and VASP's mean charges of an element differed by 0.01 e in the median, and by about 0.3 e at most, in perchlorates, where our DFT code's match a calculation with all the electrons."}, "notes": ["Sites are numbered by element in the order of the structure's list, and are given only where an element's atoms differ by 0.05 e or more.", "A Bader charge is not an oxidation state: in a salt it's usually smaller, and in an alloy it also counts how the atoms share the space.", "Our own script averages the atoms' charges, and gives any maximum of the density on a bond between two like atoms of a non-metal or metalloid to those atoms.", "Electrons between the atoms, as in an electride, count as an atom's unless the density has a maximum there.", "The values leave out spin–orbit coupling.", "The remaining notes are on the crystal's structure and ground state.", "Without a U, r²SCAN can turn an insulating oxide or halide with moments into a metal.", "r²SCAN can give a metal moments that are too large, or that the real one lacks, and can choose the wrong order."], "caution": "The crystal's structure or ground state is in some doubt; see the notes after the results.", "values": {"mean_charges_e": {"Bi": 2.13, "As": 2.81, "O": -1.18}, "charges_of_unlike_sites_e": {"Bi1": 2.24, "Bi2": 2.01, "O1": -1.16, "O2": -1.06, "O3": -1.23, "O4": -1.21, "O5": -1.19, "O6": -1.21}, "mean_basin_volumes_Å3": {"Bi": 17.6, "As": 7.9, "O": 13.9}}, "structure": {"cell": {"a": 6.984, "b": 7.131, "c": 10.607, "beta": 106.95}, "sites": [["Bi", "4e", 0.1064, 0.1426, 0.3237], ["Bi", "4e", 0.2376, 0.6046, 0.5153], ["As", "4e", 0.3807, 0.0645, 0.6712], ["O", "4e", -0.0016, 0.5877, 0.6082], ["O", "4e", 0.0558, 0.7125, 0.8568], ["O", "4e", 0.2221, 0.6198, 0.1242], ["O", "4e", 0.335, 0.1408, 0.811], ["O", "4e", 0.3398, 0.2082, 0.5397], ["O", "4e", 0.3745, 0.5111, 0.771]], "relaxed_in": "r²SCAN", "starting_structure": "a calculated one from the Materials Project"}, "ground_state": {"method": "r²SCAN", "program": "our DFT code", "energy_above_hull_meV_per_atom": 104, "magnetic_order": "ferromagnetic", "kind_of_order_is_decided_in_this_method": false}, "notes_on_the_results": {"notes": ["The remaining notes are on the crystal's structure and ground state.", "The magnetic order is undecided, since the lowest states are too close to rank with confidence.", "The ground state's Fermi level lies about 0.4 eV below a gap of about 3.8 eV, with 4 holes between them for every 36 atoms.", "The moments vanish in a run with spin–orbit coupling, so the magnetic order that is given may exist only without it."]}, "run_times": {"this_property": ["Our DFT code, r²SCAN single point with Bader charges (36 atoms, 200 k-points, spin-polarised): 2.3 min on 16 vCPUs (AMD EPYC)."]}}